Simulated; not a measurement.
{"formula": "Nd2CuO4", "space_group": "I4/mmm", "property": "the optical frequencies, with the atoms that move in each", "method": {"name": "lattice dynamics at Γ, starting from the crystal as relaxed in PBE0", "program": "our DFT code", "run_in": "PBE0", "as_run": ["Our DFT code calculated the vibrations at Γ by perturbation theory in PBE0, for the relaxed crystal, in its magnetic order and averaged over that order's domains. The force constants come from a coarser k-mesh than usual, on which soft polar vibrations come out too soft."], "in_general": "The harmonic frequencies at the zone centre of the primitive cell are calculated in the ground state's own method and magnetic order, for a metal or an insulator. They leave out the longitudinal shift, anharmonicity and the rest of the zone, so they can't show that a crystal is stable. Against 15 or more crystals' measurements, r²SCAN's and HSE06's highest frequency was typically 2 or 3% off, more if soft. Our DFT code gives the force constants, or VASP the forces on displaced atoms, from which our own scripts take them. The scripts impose the crystal's symmetry and the acoustic sum rule, and find the modes.", "caveats": ["Our PAW files hold the 4f electrons of Nd in the core, as those of a trivalent ion, so its 4f moments and levels are left out unless a method treats that shell by name."]}, "notes": ["Our DFT code calculated the vibrations at Γ by perturbation theory in PBE0, for the relaxed crystal, in its magnetic order and averaged over that order's domains. The force constants come from a coarser k-mesh than usual, on which soft polar vibrations come out too soft."], "structure": {"cell": {"a": 3.95, "c": 12.23}, "sites": [["Nd", "4e", 0, 0, 0.3508], ["Cu", "2a", 0, 0, 0], ["O", "4c", 0, 0.5, 0], ["O", "4d", 0, 0.5, 0.25]], "relaxed_in": "PBE0", "starting_structure": "a measured one from the Crystallography Open Database"}, "values": {"lowest_optical_vibration_at_Γ_in_cm⁻¹": 122, "highest_vibration_at_Γ_without_the_longitudinal_shift_in_cm⁻¹": 521}, "notes_on_the_results": {"notes": ["Optical vibrations at Γ in cm⁻¹, each with the element that has the largest share of its kinetic energy: 122 (×2, 51% Cu), 126 (×2, 99% Nd), 137 (73% Cu), 232 (100% Nd), 270 (100% O), 273 (82% O), 295 (×2, 78% O), 349 (100% O), 363 (×2, 88% O), 498 (×2, 91% O), 513 (×2, 99% O), 521 (97% O). In a polar crystal these are the transverse frequencies.", "Each element's frequency in cm⁻¹, if one of its atoms moved in every primitive cell, all in step, with the other atoms held, as a root mean square over sites and directions: Nd 150, Cu 208 and O 395. That leaves out the forces between an atom and its own copies, the nearest 4.0 Å away, so an atom that moved alone could be far faster. The root mean square of all the frequencies at Γ, with the three acoustic ones as zero, is 319 cm⁻¹."]}, "run_times": {"this_calculation": ["Our DFT code, PBE0 DFPT Γ-point phonons with their ground state (14 atoms, 3×3×3 k-mesh, spin-polarised): 21 min on 16 vCPUs (AMD EPYC)."]}}